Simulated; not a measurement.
{"formula": "Sr2MgSi2O7", "space_group": "P-42_1m", "property": "surface energy and band edges", "of": {"face": "(1 0 1)", "termination": "O (out of 3 O), with Sr at 0.29 Å, 2 O (out of 3 O) at 1.22 Å and Si at 1.35 Å beneath it as cut"}, "method": {"name": "r²SCAN on a slab", "program": "dft"}, "notes": ["The cut isn't flat, but goes round some atoms.", "The cut breaks 18.3 Sr–O (2.57 to 2.78 Å) and 2.6 Mg–O (1.94 Å) bonds per nm², for the two new faces together.", "The slab is bare and stoichiometric. A learned potential (PET-OMat) chose its cut and starting positions, from which r²SCAN relaxed it, with its middle held.", "The remaining notes are on the crystal's structure and ground state.", "The gap in r²SCAN is typically 20 to 30% too narrow, by our tests."], "caution": "Some of these results are doubtful; see the notes after them.", "values": {"surface_energy_J_per_m2": null, "ionisation_energy_eV": null, "electron_affinity_eV": null}, "structure": {"cell": {"a": 8.013, "c": 5.163}, "sites": [["Sr", "4e", 0.1653, 0.6653, 0.492], ["Mg", "2a", 0, 0, 0], ["Si", "4e", 0.3613, 0.8613, 0.0561], ["O", "2c", 0, 0.5, 0.8369], ["O", "4e", 0.3601, 0.8601, 0.7454], ["O", "8f", 0.0794, 0.1899, 0.8019]], "relaxed_in": "r²SCAN", "starting_structure": "a measured one from the Crystallography Open Database", "slab": {"atoms": 120, "thickness_A": 21.7, "surface_cell": {"a": 8.01, "b": 9.53, "gamma": 90.0}}}, "ground_state": {"method": "r²SCAN", "program": "dft", "energy_above_hull_meV_per_atom": 0, "magnetic_order": "none"}, "notes_on_the_results": {"notes": ["More than 3.5 Å below the face, neighbouring atoms move 0.6 Å against each other as the slab relaxes, so it may no longer be a piece of this crystal. So its figures are unreliable, and none is given as a value.", "The remaining notes are on the crystal's structure and ground state.", "Learned potentials relaxed some other structures of this formula and put them higher, and DFT didn't calculate them, so one may still be lower."], "on_the_method": {"known_error": "None applies, since it gives no value."}}, "run_times": {"this_property": ["The learned potential PET-OMat, first guess at the structure, which DFT may not use (24 atoms): 13 s on 4 vCPUs (AMD EPYC).", "The learned potential PET-OMat, screening and relaxations of candidate slabs, 3 runs (at most 128 atoms): from 3.6 min (1 face) to 13 min (12 faces) on 16 vCPUs (AMD EPYC), summing to 22 min.", "r²SCAN relaxation in a fixed cell, 5 runs (cell with vacuum): from 23 s (72 atoms, 4 k-points, 4 steps) to 97 s (120 atoms, 4 k-points, 8 steps) on 16 vCPUs (AMD EPYC), summing to 4.8 min.", "r²SCAN relaxation in a fixed cell (48 atoms, 4 k-points, cell with vacuum, 4 steps): 52 s on 4 vCPUs (Intel Xeon 6975P-C).", "r²SCAN single point, 5 runs (cell with vacuum): from 17 s (72 atoms, 9 k-points) to 83 s (120 atoms, 9 k-points) on 16 vCPUs (AMD EPYC), summing to 3.5 min.", "r²SCAN single point, 6 runs: from 8 s (24 atoms, 45 k-points) to 60 s (48 atoms, 6 k-points, cell with vacuum) on 4 vCPUs, summing to 2.6 min.", "r²SCAN single point with band energies, 3 runs (cell with vacuum): from 33 s (72 atoms, 9 k-points, bands at 10 k-points) to 3.1 min (120 atoms, 9 k-points, bands at 14 k-points) on 16 vCPUs (AMD EPYC), summing to 5.1 min.", "r²SCAN single point with band energies, 2 runs (24 atoms, bands at 1 k-point): 11 s (16 k-points) and 16 s (36 k-points) on 4 vCPUs (AMD EPYC).", "HSE06 single point (24 atoms, 16 k-points): 25 s on 16 vCPUs (Intel Xeon).", "HSE06 single point, 2 runs (48 atoms, cell with vacuum): 8.7 min (4 k-points) and 11 min (6 k-points) on 16 vCPUs (AMD EPYC).", "Together these used 15 vCPU-hours.", "These runs were for 3 cuts of its faces together."]}}